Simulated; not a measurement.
{"material": "A free film of monoclinic (P2₁/c) ZrO2 with (001) faces, 6 layers of cations thick, at its crystal's own lattice, with 2 × (O added as a peroxide) on each face of the cell", "series": ["A free film of monoclinic (P2₁/c) ZrO2 with (001) faces, 6 layers of cations thick, at its crystal's own lattice, with both faces ended alike. What changes is the ending.", "A free film of a compound in the phase monoclinic (P2₁/c) with (001) faces, 6 layers of cations thick, at its crystal's own lattice, with 2 × (O added as a peroxide) on each face of the cell. What changes is the compound.", "A free film of monoclinic (P2₁/c) ZrO2 with (001) faces, 6 layers of cations thick, at its crystal's own lattice, with n × (O added as a peroxide) on each face of the cell. What changes is the number n.", "A free film of ZrO2 with faces that come from the fluorite cube's {100}, 6 layers of cations thick, at its crystal's own lattice, with 2 × (O added as a peroxide) on each face of the cell. What changes is the phase and its face."], "method": "Plane-wave PAW DFT in VASP 6.6.1, with static nuclei and a 600 eV cutoff, on a neutral periodic film of Zr12O28 with 14 Å of vacuum and a dipole correction. It was cut from the crystal's r²SCAN+rVV10 structure (indexed on a cell of 5.130, 5.234 and 5.291 Å at 90.0°, 99.1° and 90.0°), with a face of 5.130 × 5.234 Å at 90.0°. Energies are on a 2×2 k-mesh that is shifted off Γ. Levels are on a 2×2 one with Γ, which can miss a band's edge, and so are HSE06's energies, as differences from r²SCAN+rVV10's. One-shot HSE06 is HSE06's energy and levels on r²SCAN+rVV10's orbitals, without self-consistency. There is no vibrational energy, substrate or electrode. The learned potential PET-MAD, with an electrostatic term of ours, relaxed 399 arrangements of a face on 1 cut of the crystal, with the inside held, and then 48 whole films. With its steps, r²SCAN+rVV10 relaxed 2 structures, and this is the lowest that keeps the phase. The others ended +0.09 eV from it. No larger cell was searched, and no other phase unless the film fell into it. Every atom was free, with no symmetry. The other functionals' values are single points on that structure and on its crystal's. By our own marks, a film keeps its phase if at most a twentieth of its middle layers' bonds break, as few are new, and as vectors they lie within 0.42 Å of the crystal's on average. A bond that moves by over 1.2 Å counts as broken.", "known_errors": ["We have no measured energy for this sort of ending.", "The crystals' ionisation energies in HSE06, one-shot or self-consistent, against 9 from photoemission on oxides and GaN: 7% off on average (our mark is 10%), and 3 are too large in size; the changes between them are 71% off (mark 50%), and 24 of 27 go the right way. This missed our marks.", "A search with twice the effort, from another seed, found a lower form, by over 0.02 J/m², in 3 of 34 films with an ending or moved ions that keep their phase. The largest gain was 0.09 J/m², or 8% of their mean surface energy.", "The records give the forms so found, but a film with no such start may have missed as much.", "In PBEsol, Quantum ESPRESSO's energies for each area differ from VASP's by 1.1% on average, in 82 of our bare films.", "On average over the 319 of our bare ZrO2 films that had both, one-shot HSE06 differs from self-consistent HSE06 by 0.2% in the energy for each area, +0.05 eV (+0.6%) in the ionisation energy and +0.12 eV (+2.4%) in the gap."], "thickness_at_the_crystal's_density_nm": 1.57, "r²SCAN+rVV10_phase": "Of the 42 bonds that its middle has as cut, it has broken 0, and it has made 0 new. As vectors they lie 0.15 Å from the crystal's. The coordination there is 6.6. So it keeps its phase.", "energies": {"about": "The film's energy over that of its crystal and the gases, for the area of its two faces, so it's their mean. The cell takes up 2 O2, as free molecules at 0 K.", "surface_energy_J_per_m2": {"r²SCAN+rVV10": 2.097, "r²SCAN": 1.972, "PBEsol": 1.722, "LDA": 1.664, "one-shot HSE06": 1.993, "HSE06": 1.977, "spread_as_percent_of_the_main_value": 21}, "the_compound's_usual_phase": "monoclinic (P2₁/c)", "the_film's_energy_over_that_phase's_crystal_and_the_gases_meV_per_cation": {"r²SCAN+rVV10": 585.7, "r²SCAN": 550.6, "PBEsol": 480.9, "LDA": 464.8, "one-shot HSE06": 556.5, "HSE06": 552.1}, "coverage": "7.45 × (O added as a peroxide) per nm²", "energy_of_the_change_from_the_bare_film_eV": {"for": "each (O added as a peroxide)", "r²SCAN+rVV10": 0.228, "r²SCAN": 0.328, "PBEsol": 0.147, "LDA": -0.147, "one-shot HSE06": 0.433, "HSE06": 0.42, "methods_agree_on_the_sign": "no"}}, "r²SCAN+rVV10_stress": {"about": "The film's stress beyond its crystal's, as the mean of its two faces. It's positive where a face would shrink, and x is along the cell's first axis.", "surface_stress_N_per_m": {"xx": -0.86, "yy": 2.69, "xy": 2.28}}, "levels_eV": {"the_top's_vacuum_over_the_bottom's": {"r²SCAN+rVV10": 0.0, "r²SCAN": 0.0, "PBEsol": 0.0, "LDA": 0.0, "HSE06": 0.0}, "about_the_edges": "Against the vacuum beside each face. The film's own edges are its last filled and first empty levels, wherever in the film they lie. The crystal's edges are those of the bulk, placed by the mean potential at the middle layers' cations, so they leave out surface states and confinement.", "the_film's_own_edges": {"r²SCAN+rVV10": {"top": {"ionisation_energy": 7.63, "electron_affinity": 4.47}, "bottom": {"ionisation_energy": 7.63, "electron_affinity": 4.47}, "gap": 3.16}, "one-shot HSE06": {"top": {"ionisation_energy": 8.49, "electron_affinity": 4.01}, "bottom": {"ionisation_energy": 8.5, "electron_affinity": 4.01}, "gap": 4.49}, "HSE06": {"top": {"ionisation_energy": 8.52, "electron_affinity": 4.19}, "bottom": {"ionisation_energy": 8.52, "electron_affinity": 4.19}, "gap": 4.33}}, "the_crystal's_edges": {"r²SCAN+rVV10": {"top": {"ionisation_energy": 8.81, "electron_affinity": 4.67}, "bottom": {"ionisation_energy": 8.81, "electron_affinity": 4.67}, "gap": 4.14}, "one-shot HSE06": {"top": {"ionisation_energy": 9.54, "electron_affinity": 4.23}, "bottom": {"ionisation_energy": 9.55, "electron_affinity": 4.23}, "gap": 5.31}, "HSE06": {"top": {"ionisation_energy": 9.64, "electron_affinity": 4.41}, "bottom": {"ionisation_energy": 9.64, "electron_affinity": 4.42}, "gap": 5.22}}, "change_in_the_crystal's_ionisation_energy_from_the_bare_film_as_the_faces'_mean": {"r²SCAN+rVV10": 1.19, "one-shot HSE06": 1.19, "HSE06": 1.31, "methods_agree_on_the_sign": "yes"}, "a_triplet's_energy_over_this_state_in_r²SCAN+rVV10": "about 3.1. "}, "r²SCAN+rVV10_structure": {"about": "Coordinations are Hoppe's effective ones, with their weighted bond lengths. An anion's charge is Bader's, with its hydrogens'. A face's anions are those down to 1.2 Å under its outer layer of cations.", "space_group_within_0.05_A": "P-1", "its_cut_leaves_two_like_faces": true, "the_crystal": {"coordination": 6.7, "bond_A": 2.143, "bader_charge_e": 2.67, "anions": ["4 O on 3 cations at 2.10 Å, -1.31 e", "4 O on 4 cations at 2.21 Å, -1.36 e"]}, "layers_of_cations_from_the_top": {"coordination": [6.6, 6.4, 6.6, 6.6, 6.4, 6.6], "bond_A": [2.119, 2.137, 2.139, 2.139, 2.137, 2.119], "bader_charge_e": [2.62, 2.67, 2.67, 2.67, 2.67, 2.62]}, "spacings_between_them_A": [2.64, 2.646, 2.643, 2.646, 2.64], "their_changes_from_the_crystal's_percent": [1.1, 1.3, 1.2, 1.3, 1.1], "each_face's_anions_and_any_foreign_ones_inside": {"top": ["1 O on 3 cations at 2.07 Å, -1.29 e", "1 O on 4 cations at 2.25 Å, -1.37 e", "1 O of a peroxide on 1 cation at 2.02 Å, -0.52 e", "3 O of a peroxide on 2 cations at 2.15 Å, -0.69 e"], "bottom": ["1 O on 3 cations at 2.07 Å, -1.29 e", "1 O on 4 cations at 2.25 Å, -1.37 e", "1 O of a peroxide on 1 cation at 2.02 Å, -0.52 e", "3 O of a peroxide on 2 cations at 2.15 Å, -0.69 e"]}, "cell_A": [[5.13, 0.0, 0.0], [0.0, 5.234, 0.0], [0.0, 0.0, 30.7]], "fractional_positions": {"O": "0.7677 0.1591 0.7728; 0.4772 0.6083 0.7523; 0.2681 0.8065 0.7509; 0.9487 0.2048 0.7365; 0.8695 0.7122 0.6925; 0.4765 0.2374 0.6802; 0.3941 0.7448 0.6651; 0.0170 0.3119 0.6500; 0.9402 0.8094 0.6087; 0.5599 0.2519 0.5919; 0.4780 0.7432 0.5807; 0.0983 0.1883 0.5631; 0.0203 0.6874 0.5233; 0.6427 0.2451 0.5052; 0.5581 0.7546 0.4948; 0.1805 0.3124 0.4766; 0.1024 0.8116 0.4369; 0.7227 0.2567 0.4193; 0.6408 0.7480 0.4081; 0.2605 0.1904 0.3913; 0.1835 0.6880 0.3499; 0.8064 0.2551 0.3349; 0.7240 0.7625 0.3198; 0.3310 0.2877 0.3074; 0.2520 0.7949 0.2634; 0.9325 0.1932 0.2491; 0.7234 0.3914 0.2477; 0.4334 0.8403 0.2272", "Zr": "0.6252 0.9545 0.7222; 0.1802 0.4893 0.7082; 0.6993 0.5416 0.6349; 0.2553 0.0421 0.6236; 0.7787 0.9564 0.5493; 0.3395 0.4569 0.5368; 0.8614 0.5429 0.4632; 0.4221 0.0433 0.4507; 0.9453 0.9578 0.3764; 0.5013 0.4583 0.3651; 0.0203 0.5105 0.2918; 0.5753 0.0453 0.2777"}}, "run_times": ["a crystal's r²SCAN+rVV10 relaxation in VASP, with steps from PET-MAD, 10 runs (12 to 24 atoms): 274 to 1,537 s each on 16 vCPUs (AMD EPYC, Intel Xeon).", "a search of the faces with the learned potential PET-MAD, 5 runs (36 to 40 atoms): 116 to 200 s each on 16 vCPUs (AMD EPYC, Intel Xeon).", "a film's r²SCAN+rVV10 relaxation in VASP, with steps from PET-MAD, 3 runs (36 to 40 atoms): 556 to 973 s each on 16 vCPUs (AMD EPYC).", "relaxations with the learned potential PET-MAD, 2 runs (36 to 40 atoms): 31 to 32 s each on 8 vCPUs (Intel Xeon).", "a film's single points in VASP, in r²SCAN+rVV10, r²SCAN, PBEsol and the LDA, with Bader's charges by critic2, 2 runs (36 to 40 atoms): 471 to 764 s each on 16 vCPUs (AMD EPYC).", "a film's r²SCAN+rVV10 single point in VASP, as a triplet (40 atoms): 2,004 s on 16 vCPUs (AMD EPYC).", "a film's one-shot HSE06 single point in VASP, after one in r²SCAN+rVV10, 2 runs (36 to 40 atoms): 351 to 548 s each on 16 vCPUs (AMD EPYC).", "a film's HSE06 single point in VASP, after one in r²SCAN+rVV10, 2 runs (36 to 40 atoms): 2,932 to 3,002 s each on 32 vCPUs (AMD EPYC).", "a crystal's single points in VASP, in r²SCAN+rVV10, r²SCAN, PBEsol and the LDA, with Bader's charges by critic2 (12 atoms): 157 s on 8 vCPUs (Intel Xeon).", "a crystal's one-shot HSE06 single point in VASP, after one in r²SCAN+rVV10, 2 runs (12 atoms): 108 to 197 s each on 8 vCPUs (AMD EPYC, Intel Xeon).", "a crystal's HSE06 single point in VASP, after one in r²SCAN+rVV10 (12 atoms): 645 s on 16 vCPUs (Intel Xeon).", "a crystal's single points in VASP, in r²SCAN+rVV10, r²SCAN, PBEsol and the LDA, with Bader's charges by critic2 (12 atoms): 179 s on 16 vCPUs (AMD EPYC).", "a crystal's HSE06 single point in VASP, after one in r²SCAN+rVV10 (12 atoms): 1,148 s on 32 vCPUs (AMD EPYC).", "a crystal's r²SCAN+rVV10 relaxation in VASP, with steps from PET-MAD, 2 runs (12 atoms): 330 to 446 s each on 8 vCPUs (Intel Xeon).", "a molecule's r²SCAN+rVV10 relaxation in VASP, with steps from PET-MAD, and its single points in the other functionals (2 atoms): 832 s on 16 vCPUs (AMD EPYC)."]}